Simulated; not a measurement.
{"material": "Zr₂Co on α-Ga₂O₃(0001)", "family": "contacts to zinc oxide and gallium oxide", "design": {"semiconductor": "alpha-Ga2O3", "face": "(0001)", "contact": "Zr2Co"}, "name": "Zr₂Co on α-Ga₂O₃(0001)", "semiconductor": "alpha-Ga2O3", "semiconductor_face": "(0001)", "contact": "Zr2Co", "contact_structure": "relaxed from COD 1524514", "contact_space_group": "I4/mcm", "spin": "parallel moments", "terminating_element": null, "segregated_element": null, "method": "Periodic cells of alternating semiconductor and contact, each with two interfaces and its own orientation of the contact, which takes the strain. The learned potential PET-MAD chose each cell's endings and arrangement. Our DFT code then relaxed all but the semiconductor's middle in r²SCAN (PAW, 480 eV). A barrier joins r²SCAN's Fermi level to the bulk's HSE06 band edges through the electrostatic potential in that middle, with spin–orbit coupling in the valence edge. It and the interface energy are means of the cell's two interfaces. The interface energy is against the bulk semiconductor and the strained contact, whose strain energy is the learned potential's, at the chemical potentials given, which are in the middle of any range that is left free, and against the pure element for any added atoms. That with no reservoir has each cell at the potentials that favour it least, of those that the two crystals allow. A relaxation has settled once its forces are under 0.12 eV/Å and the next step promises under 0.03 eV, or once they are under 0.35 eV/Å and two steps have gained under 0.03 eV.", "check_against_measurements": {"summary": "This method failed its comparison with measurements on such contacts. Against published electron barriers of 28 contacts on ZnO and β-Ga₂O₃, it was 0.57 eV off (root mean square), and 0.28 eV too low on average. The difference between two contacts was 0.75 eV off, which is worse than the 0.25 eV of predicting none, as it makes barriers vary with the metal far more than measured ones do. Compounds and interface energies are unchecked. That comparison came before the search was made to favour stoichiometric faces, and a rerun of most of its cases was still worse than predicting none. The calculated gaps of ZnO and β-Ga₂O₃ are only 2.50 and 4.19 eV, against a measured 3.35 (as quoted in Allen's thesis, University of Canterbury, 2008) and 4.88 (as quoted by Mock et al., Physical Review B 96, 245205, 2017), so hole barriers are probably too low. So these values are this method's, and aren't known to be a real contact's.", "properties": {}}, "notes": ["every interface is clean and at 0 K; the search lets the outer 3 to 4 Å of each crystal mix, which for a reactive metal can take up most or all of the contact, as that may be only 11 Å thick", "the search is short and can miss the lowest arrangement, and the barriers have no image lowering or band bending", "the k-mesh is shifted to leave out the zone's centre, so states at a band's very edge aren't sampled; a negative barrier means that the Fermi level lies in the band, and its size is rough", "VASP supplied the band edges' small steps from the k-mesh to the true extrema, and the spin–orbit shift", "in choosing the cells, any more or less O than a stoichiometric face has was priced at whichever end of the semiconductor's range of chemical potentials favours it least", "the learned potential has no spin; in r²SCAN the moments were set parallel and no other order was tried, though the real crystal may be antiferromagnetic or nonmagnetic"], "caution": "Some of these results are doubtful; see the notes after them.", "electron_barrier_eV": 0.23, "hole_barrier_eV": 4.39, "hse06_band_gap_eV": 4.62, "interface_energy_J_per_m2": -3.8, "interface_energy_with_no_reservoir_J_per_m2": -1.23, "values_are": "means over the cells", "cells_without_a_result": 0, "barrier_standard_error_eV": 1.11, "barrier_standard_error_is": "from the difference between a cell's two interfaces", "chemical_potentials_against_the_elements_eV": {"Ga": -2.59, "O": -1.72, "Zr": -0.13, "Co": -0.27}, "cells": [{"contact_face": "(112)", "contact_strains_percent": [-3.2, -5.2], "area_angstrom2": 43.0, "formula": "Co10Ga36O62Zr20", "electron_barrier_eV": 0.23, "hole_barrier_eV": 4.39, "interface_energy_J_per_m2": -3.8, "rough_electron_barriers_at_the_semiconductors_upper_and_lower_faces_from_the_field_in_its_middle_eV": [-0.88, 1.34], "depth_of_the_deepest_atom_whose_bonding_differs_from_the_bulks_angstrom": 3.7, "k_mesh": [6, 4, 1], "largest_force_eV_per_angstrom": 0.161, "relaxation_settled": false, "thickest_mixed_layer_angstrom": 0.7, "contact_atoms": 30, "contact_atoms_over_3.6_angstrom_from_the_semiconductors": 14, "structure_from_the_learned_potential": {"lattice_angstrom": [[4.984, 0.0, 0.0], [0.0, 8.633, 0.0], [0.196, -2.424, 35.468]], "species": ["Co", "Zr", "Co", "Zr", "Co", "Zr", "Co", "O", "Zr", "O", "Zr", "Zr", "O", "O", "O", "O", "Ga", "Ga", "Ga", "O", "O", "O", "O", "O", "O", "Ga", "Ga", "Ga", "Ga", "O", "O", "O", "O", "O", "O", "Ga", "Ga", "Ga", "Ga", "O", "O", "O", "O", "O", "O", "Ga", "Ga", "Ga", "Ga", "O", "O", "O", "O", "O", "O", "Ga", "Ga", "Ga", "Ga", "O", "O", "O", "O", "O", "O", "Ga", "Ga", "Ga", "Ga", "O", "O", "O", "O", "O", "O", "Ga", "Ga", "Ga", "Ga", "O", "O", "O", "O", "O", "O", "Ga", "Ga", "Ga", "Ga", "O", "O", "O", "O", "O", "O", "Ga", "Ga", "Ga", "Ga", "O", "O", "O", "O", "O", "Ga", "Zr", "O", "Zr", "Zr", "O", "O", "Co", "Zr", "Co", "Zr", "Zr", "Zr", "Co", "Co", "Zr", "Zr", "Zr", "Zr", "Co", "Co", "Zr", "Zr", "Zr"], "cartesian_positions_angstrom": [[1.95, 1.677, -13.648], [4.365, 2.52, -13.552], [2.097, 6.165, -13.46], [4.489, 5.51, -13.317], [2.335, 3.855, -12.341], [0.955, 8.091, -12.201], [0.709, 1.868, -11.723], [4.899, 6.329, -11.264], [3.01, 1.6, -10.661], [2.401, 8.174, -10.638], [2.972, 6.226, -10.545], [0.464, 4.209, -10.517], [4.812, 2.339, -10.127], [1.657, 5.329, -9.251], [4.119, 5.047, -9.034], [2.349, 2.428, -8.924], [2.61, 4.196, -8.033], [-0.001, 5.733, -7.374], [2.445, 1.422, -7.259], [0.978, 4.233, -6.845], [3.38, 8.555, -6.864], [0.802, 7.243, -6.817], [3.225, 5.598, -6.706], [3.294, 3.018, -6.655], [0.715, 1.359, -6.73], [0.043, 2.849, -5.836], [2.456, 7.206, -5.88], [4.957, -0.028, -5.556], [2.532, 4.329, -5.218], [1.703, 8.506, -4.528], [4.213, 1.544, -4.526], [1.534, 2.898, -4.478], [4.269, 4.19, -4.488], [1.726, 5.864, -4.486], [4.012, 7.181, -4.553], [2.492, 1.439, -3.657], [0.0, 5.755, -3.657], [0.0, 2.878, -3.064], [2.492, 7.194, -3.064], [0.757, 4.445, -2.24], [3.249, 2.75, -2.24], [0.979, 1.439, -2.24], [3.249, 0.128, -2.24], [0.757, 7.066, -2.24], [3.471, 5.755, -2.24], [2.492, 4.316, -1.417], [0.0, 0.0, -1.417], [2.492, 1.439, -0.823], [0.0, 5.755, -0.823], [4.228, 1.311, 0.0], [1.736, 3.006, 0.0], [4.005, 4.316, 0.0], [1.736, 5.627, 0.0], [4.228, 7.322, 0.0], [1.513, 8.633, 0.0], [0.0, 2.878, 0.823], [2.492, 7.194, 0.823], [2.492, 4.316, 1.417], [4.984, 8.633, 1.417], [3.249, 5.884, 2.24], [0.757, 4.188, 2.24], [3.471, 2.878, 2.24], [0.757, 1.567, 2.24], [3.249, 8.505, 2.24], [0.979, 7.194, 2.24], [0.0, 5.755, 3.064], [2.492, 1.439, 3.064], [0.0, 2.878, 3.657], [2.492, 7.194, 3.657], [1.724, 2.743, 4.529], [4.236, 4.438, 4.532], [1.521, 5.767, 4.539], [4.223, 7.066, 4.538], [1.742, 0.112, 4.55], [4.003, 1.449, 4.534], [2.492, 4.308, 5.286], [4.98, 8.641, 5.293], [0.006, 5.751, 5.885], [2.489, 1.438, 5.899], [3.274, 5.627, 6.78], [0.766, 1.308, 6.784], [3.237, 2.996, 6.78], [3.481, 8.631, 6.79], [0.99, 4.334, 6.786], [0.733, 7.302, 6.833], [2.494, 7.184, 7.471], [0.0, 2.884, 7.53], [2.511, 4.315, 8.132], [4.984, 0.006, 8.16], [4.226, 4.194, 8.992], [1.767, 8.6, 9.015], [4.216, 1.538, 9.017], [1.495, 2.936, 9.075], [1.825, 5.866, 9.082], [4.052, 7.173, 9.153], [0.088, 5.696, 9.796], [2.498, 1.548, 9.877], [2.473, 7.378, 10.271], [4.967, 2.812, 10.357], [0.86, 6.959, 11.209], [3.301, 2.663, 11.262], [0.911, 1.37, 11.308], [0.225, 4.487, 11.395], [3.228, 8.569, 11.539], [4.954, 8.377, 12.314], [1.35, 5.708, 12.887], [3.37, 5.842, 12.894], [2.146, 1.335, 12.991], [3.943, 3.805, 13.029], [1.871, 3.562, 13.218], [3.981, 1.837, 13.598], [1.091, 7.995, 14.436], [3.6, 6.99, 14.691], [1.063, 3.736, 14.883], [4.814, 1.538, 15.424], [1.024, 5.865, 16.15], [2.373, 3.132, 17.067], [4.852, 3.685, 17.114], [4.754, 8.017, 16.969], [2.288, 0.066, 16.931], [3.553, 5.887, 17.972], [4.709, 1.572, 18.623], [1.012, 7.401, 19.455], [3.481, 8.044, 19.443], [3.506, 3.697, 19.567], [1.012, 4.372, 19.588], [2.213, 1.564, 20.514], [3.46, 5.869, 21.081]]}, "structure_relaxed_in_r2scan": {"lattice_angstrom": [[4.984, 0.0, 0.0], [0.0, 8.633, 0.0], [0.054, -2.349, 35.458]], "species": ["Co", "Zr", "Co", "Zr", "Co", "Zr", "Co", "O", "Zr", "O", "Zr", "Zr", "O", "O", "O", "O", "Ga", "Ga", "Ga", "O", "O", "O", "O", "O", "O", "Ga", "Ga", "Ga", "Ga", "O", "O", "O", "O", "O", "O", "Ga", "Ga", "Ga", "Ga", "O", "O", "O", "O", "O", "O", "Ga", "Ga", "Ga", "Ga", "O", "O", "O", "O", "O", "O", "Ga", "Ga", "Ga", "Ga", "O", "O", "O", "O", "O", "O", "Ga", "Ga", "Ga", "Ga", "O", "O", "O", "O", "O", "O", "Ga", "Ga", "Ga", "Ga", "O", "O", "O", "O", "O", "O", "Ga", "Ga", "Ga", "Ga", "O", "O", "O", "O", "O", "O", "Ga", "Ga", "Ga", "Ga", "O", "O", "O", "O", "O", "Ga", "Zr", "O", "Zr", "Zr", "O", "O", "Co", "Zr", "Co", "Zr", "Zr", "Zr", "Co", "Co", "Zr", "Zr", "Zr", "Zr", "Co", "Co", "Zr", "Zr", "Zr"], "cartesian_positions_angstrom": [[1.991, 1.654, -13.639], [4.457, 2.56, -13.56], [2.102, 6.077, -13.449], [4.522, 5.536, -13.336], [2.33, 3.88, -12.319], [0.923, 8.113, -12.225], [0.654, 1.845, -11.671], [4.872, 6.342, -11.225], [2.976, 1.602, -10.698], [2.333, 8.179, -10.61], [2.94, 6.239, -10.557], [0.426, 4.234, -10.54], [4.753, 2.38, -10.126], [1.618, 5.347, -9.203], [4.101, 5.042, -8.991], [2.334, 2.4, -8.891], [2.611, 4.178, -8.062], [0.023, 5.727, -7.424], [2.45, 1.426, -7.271], [0.997, 4.243, -6.792], [3.379, 8.572, -6.801], [0.796, 7.231, -6.77], [3.248, 5.6, -6.667], [3.3, 3.019, -6.632], [0.734, 1.355, -6.682], [0.044, 2.855, -5.831], [2.466, 7.19, -5.878], [4.963, -0.032, -5.547], [2.53, 4.333, -5.25], [1.706, 8.497, -4.492], [4.222, 1.547, -4.489], [1.536, 2.906, -4.449], [4.258, 4.188, -4.455], [1.735, 5.858, -4.452], [4.012, 7.192, -4.509], [2.492, 1.439, -3.657], [0.0, 5.755, -3.657], [0.0, 2.878, -3.064], [2.492, 7.194, -3.064], [0.757, 4.445, -2.24], [3.249, 2.75, -2.24], [0.979, 1.439, -2.24], [3.249, 0.128, -2.24], [0.757, 7.066, -2.24], [3.471, 5.755, -2.24], [2.492, 4.316, -1.417], [0.0, 0.0, -1.417], [2.492, 1.439, -0.823], [0.0, 5.755, -0.823], [4.228, 1.311, 0.0], [1.736, 3.006, 0.0], [4.005, 4.316, 0.0], [1.736, 5.627, 0.0], [4.228, 7.322, 0.0], [1.513, 8.633, 0.0], [0.0, 2.878, 0.823], [2.492, 7.194, 0.823], [2.492, 4.316, 1.417], [4.984, 8.633, 1.417], [3.249, 5.884, 2.24], [0.757, 4.188, 2.24], [3.471, 2.878, 2.24], [0.757, 1.567, 2.24], [3.249, 8.505, 2.24], [0.979, 7.194, 2.24], [0.0, 5.755, 3.064], [2.492, 1.439, 3.064], [0.0, 2.878, 3.657], [2.492, 7.194, 3.657], [1.734, 2.741, 4.495], [4.234, 4.44, 4.497], [1.518, 5.756, 4.502], [4.232, 7.063, 4.501], [1.739, 0.118, 4.509], [4.006, 1.438, 4.499], [2.496, 4.306, 5.303], [4.985, 8.633, 5.31], [0.014, 5.746, 5.9], [2.498, 1.428, 5.907], [3.267, 5.618, 6.735], [0.768, 1.301, 6.748], [3.251, 2.992, 6.741], [3.492, 8.617, 6.746], [0.999, 4.309, 6.745], [0.763, 7.305, 6.786], [2.517, 7.175, 7.51], [0.006, 2.87, 7.544], [2.514, 4.287, 8.15], [5.004, 0.001, 8.175], [4.248, 4.192, 8.942], [1.778, 8.57, 8.997], [4.219, 1.535, 8.982], [1.513, 2.888, 9.037], [1.806, 5.842, 9.039], [4.03, 7.155, 9.057], [0.076, 5.7, 9.808], [2.519, 1.508, 9.953], [2.478, 7.347, 10.29], [4.989, 2.815, 10.345], [0.817, 6.973, 11.159], [3.319, 2.716, 11.203], [0.931, 1.4, 11.292], [0.235, 4.488, 11.364], [3.233, 8.638, 11.437], [4.906, 8.364, 12.336], [1.357, 5.744, 12.876], [3.375, 5.856, 12.874], [2.081, 1.387, 13.054], [3.925, 3.829, 12.988], [1.87, 3.563, 13.183], [3.96, 1.815, 13.543], [1.076, 7.968, 14.41], [3.668, 6.917, 14.732], [1.009, 3.717, 14.805], [4.766, 1.546, 15.392], [1.058, 5.86, 16.19], [2.315, 3.171, 16.998], [4.786, 3.753, 17.088], [4.728, 8.024, 16.93], [2.258, 0.091, 16.888], [3.59, 5.931, 18.025], [4.642, 1.615, 18.564], [0.978, 7.449, 19.479], [3.447, 8.099, 19.431], [3.46, 3.748, 19.555], [0.975, 4.401, 19.572], [2.167, 1.609, 20.407], [3.382, 5.915, 21.15]]}}], "notes_on_the_results": {"notes": ["in cell 1 one or more of the contact's atoms have at least four O neighbours, as in their oxide, which the mixed layer's thickness can miss; the barrier is that of this reacted interface", "in cell 1 the two interfaces together hold much more O than the semiconductor's formula gives, as the search could add and remove atoms; a real contact with less O to draw on could have another barrier", "the relaxation of cell 1 stopped before it had settled, so those values aren't a fully relaxed interface's", "at electron barriers under 0.27 eV the Fermi level is inside r²SCAN's own conduction band, whose electrons may hold the barrier up", "a negative interface energy may mean that the two crystals gain by reacting, or may come from where a free chemical potential was put in its range. The barrier is that of the arrangements found, and another search could give a different one", "the search could add or remove atoms at the chemical potentials given, as if from a reservoir, and the interface energy includes what that gained; had the two crystals been their only source, with pure elements left over, the same cells would give −1.23 J/m², or less if those elements reacted in turn"]}, "run_times": ["structure search with the learned potential PET-MAD (128 atoms): 941 s on 16 vCPUs (AMD EPYC).", "r²SCAN relaxation in our DFT code (128 atoms): 5,079 s on 16 vCPUs (Intel Xeon).", "r²SCAN single point in our DFT code (128 atoms): 9,856 s on 16 vCPUs (Intel Xeon)."]}